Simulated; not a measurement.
{"film": "amorphous Ga–Zn oxide (Ga:Zn = 1:1)", "defect": "an oxygen vacancy", "method": "Plane-wave PAW DFT in VASP 6.6.1, with the potentials In_d, Ga_d_GW, Zn, O and H, at 450 eV, in a periodic amorphous cell of about 72 metal atoms, made self-consistent at the one k-point (¼, ¼, ¼). Each run begins with a rough one in PBEsol, which in a charged cell gives a BRMIX warning, as it starts from neutral atoms. Every run is a single point at a structure that r²SCAN relaxed in our DFT code, in a cell that a learned potential had quenched. A defect's structure is a minimum from a search about one site. It needn't be the lowest there, nor its charge the stable one. The cell has one defect for about 100 O, and a uniform background cancels any charge. Its O are matched to the perfect film's by the least movement, which also names any vacant site, and a distance from the defect is from the nearest of that site and its H. r²SCAN and LAK are meta-GGAs, and HSE06 is a screened hybrid. A hyperfine coupling, as ESR or ENDOR sees it, is between the cell's one unpaired electron and a nucleus, with the atoms at rest, scalar relativity and no spin–orbit coupling. It has an isotropic (Fermi contact) part and a dipolar one, and its principal values include both. The core's polarisation is included for O, and left out for the metals. The nuclear g-factors are 5.586 for ¹H, −0.758 for ¹⁷O, 1.231 for ¹¹⁵In, 1.344 for ⁶⁹Ga and 0.350 for ⁶⁷Zn, from PySCF's table. An atom's spin is that within its own sphere, so the atoms' spins add up to less than one, and H's small sphere holds only about 37% of a neutral H atom's. The spread is the share of the atoms over which the spin lies, by the participation ratio of their spins' sizes. The pattern's standard deviation is that in field of all the ESR lines together, resolved splittings included, from the couplings of all the cell's In, Ga and H, taken as those isotopes, over all directions, at a g of 2 and in a much greater field. It isn't one line's width, and where one nucleus gives most of it, ESR may see separate lines. In, Ga and Zn count as bonded to O within 2.65, 2.35 and 2.5 Å, and to H within 2.45, 2.2 and 2.25, and H to O within 1.3.", "film's_making": "The film is modelled by 8 cubic, periodic and stoichiometric cells of 162 atoms, with no surface and no hydrogen of their own. A learned potential cooled each from a melt, at 10 K/ps from 1,900 to 700 K, at no pressure. r²SCAN relaxed the cells to zero pressure, though a cube keeps a shear stress of about 1 GPa, and aged them: it put a vacancy (neutral, and +2) or a proton at each O, or a hydride beside each metal atom, relaxed, undid that and relaxed again, and kept any form that was over 0.04 eV lower with no O–O or metal–metal bond. A wider search can still find lower ones. A sputtered or ALD film isn't made so, and its structure may differ.", "known_errors": "Such a form is almost never the stable one, and many sites have none. Of about 2,100, 99% lay over the mean of the two neighbouring charges in HSE06, and a neutral H atom by 1.7 to 3.2 eV. In eight small radicals in r²SCAN, each element's largest principal values were on average within 3% of those of PySCF with all electrons. In another, whose spin lies in a p orbital of O, r²SCAN's isotropic part there was 50% too large, and HSE06's 4%. At a Zn with spin in its d shell, the core's term that is left out can exceed the isotropic coupling. In six defects' cells in r²SCAN, four k-points moved the largest isotropic coupling by at most 3%, though in three the gap closed, so a larger cell, which wasn't tried, might not hold the electron so. LAK's and HSE06's values are at r²SCAN's structure, and would differ at their own. No second code has repeated a film.", "lab_check": "Against the largest principal values at ten nuclei, of interstitial Zn in ZnSe, H in CaF₂, muonium in MgO and the radicals ZnH, GaO and InO, HSE06's median miss was 5%, with eight within 30%, which passes our bars of 15% and three quarters. r²SCAN's was 5%, and LAK's 6%. But the only Ga and In among them, in GaO and InO, were 46 and 68% too small in HSE06, 30 and 44% in r²SCAN, and 10 and 12% in LAK. We found no measured coupling of a vacancy, or in a film.", "series": "Hyperfine couplings: oxygen vacancies in amorphous Ga–Zn oxide (Ga:Zn = 1:1)", "cell": {"name": "cell 1, site 138, from a later search", "atoms_with_no_defect": "Ga36 Zn36 O90", "side_Å": 12.61, "film's_density_g/cm³": 5.17}, "charge": "+1", "metals_about_the_vacant_site_in_the_perfect_film": "Ga2Zn2", "atoms_within_4_Å_of_the_defect_or_described_below,_by_their_numbers_in_this_cell,_xyz_in_Å": "the vacant site: 0.00 0.00 0.00; Ga 13: -1.47 0.52 1.07; Zn 63: -1.10 -0.88 -1.28; Zn 65: 0.51 -1.20 2.14; O 117: -2.57 0.14 -0.32; O 123: 1.89 1.95 0.03; O 136: -1.26 -0.53 2.57; O 74: -1.29 -2.62 -0.49; Zn 39: 2.94 0.23 0.62; Ga 23: 0.99 2.50 -1.46; O 100: -1.44 2.23 1.62; O 87: -0.80 2.58 -1.62; O 99: 2.09 -0.12 2.40; O 114: -1.18 -0.46 -3.20; O 135: 1.04 -2.95 1.56; O 98: 3.36 -0.45 -1.31; O 126: 1.17 1.53 -3.14; Zn 70: -1.73 3.31 -0.06; Ga 0: -2.39 -1.26 3.87; Ga 18: -3.88 1.28 -1.04", "electrons": "one more than O²⁻, OH⁻, H⁻ and H₂ need", "spin's_spread": {"r²SCAN": 0.057, "LAK": 0.059, "HSE06": 0.051}, "atom_with_the_most_spin_in_its_sphere": {"r²SCAN": "Ga 13", "LAK": "Ga 13", "HSE06": "Ga 13"}, "nuclei,_which_are_any_H_and_the_atoms_with_the_most_spin_or_contact_density": [{"nucleus": "⁶⁹Ga of atom 13", "neighbours": "O at 1.80, 1.82 and 1.84 Å; nearest metal Zn at 2.77 Å", "from_the_defect_Å": 1.89, "in_the_perfect_film": "O at 1.81, 1.81, 1.84 and 1.96 Å; nearest metal Zn at 2.79 Å", "moved_from_there_Å": 0.13, "spin_in_s,_p_and_d": {"r²SCAN": "0.050 0.062 0.016", "LAK": "0.049 0.061 0.015", "HSE06": "0.052 0.066 0.018"}, "isotropic_coupling_MHz": {"r²SCAN": 961, "LAK": 945, "HSE06": 995}, "principal_values_MHz": {"r²SCAN": [912, 916, 1055], "LAK": [894, 896, 1046], "HSE06": [944, 947, 1094]}}, {"nucleus": "¹⁷O of atom 117", "neighbours_(and_how_many_O_each_metal_has)": "Ga at 1.82 Å (3 O), Ga at 1.88 Å (4 O), Zn at 2.03 Å (3 O)", "from_the_defect_Å": 2.59, "in_the_perfect_film": "Ga at 1.81 Å (4 O), Ga at 1.84 Å (4 O), Zn at 2.16 Å (4 O)", "moved_from_there_Å": 0.12, "spin_in_s,_p_and_d": {"r²SCAN": "0.010 0.076 0.000", "LAK": "0.010 0.077 0.000", "HSE06": "0.011 0.075 0.000"}, "isotropic_coupling_MHz": {"r²SCAN": -90, "LAK": -91, "HSE06": -92}, "principal_values_MHz": {"r²SCAN": [-75, -75, -121], "LAK": [-76, -77, -120], "HSE06": [-76, -77, -123]}}, {"nucleus": "⁶⁷Zn of atom 63", "neighbours": "O at 1.93, 1.97 and 2.03 Å; nearest metal Ga at 2.77 Å", "from_the_defect_Å": 1.91, "in_the_perfect_film": "O at 1.92, 1.96, 2.00 and 2.16 Å; nearest metal Ga at 2.84 Å", "moved_from_there_Å": 0.11, "spin_in_s,_p_and_d": {"r²SCAN": "0.029 0.026 0.007", "LAK": "0.028 0.026 0.008", "HSE06": "0.029 0.026 0.007"}, "isotropic_coupling_MHz": {"r²SCAN": 134, "LAK": 122, "HSE06": 128}, "principal_values_MHz": {"r²SCAN": [128, 129, 145], "LAK": [114, 117, 134], "HSE06": [122, 123, 140]}}, {"nucleus": "¹⁷O of atom 136", "neighbours_(and_how_many_O_each_metal_has)": "Ga at 1.84 Å (3 O), Ga at 1.87 Å (4 O), Zn at 1.94 Å (3 O)", "from_the_defect_Å": 2.91, "in_the_perfect_film": "Ga at 1.84 Å (4 O), Ga at 1.85 Å (4 O), Zn at 1.98 Å (4 O)", "moved_from_there_Å": 0.1, "spin_in_s,_p_and_d": {"r²SCAN": "0.010 0.040 0.000", "LAK": "0.010 0.043 0.000", "HSE06": "0.011 0.040 0.000"}, "isotropic_coupling_MHz": {"r²SCAN": -93, "LAK": -91, "HSE06": -96}, "principal_values_MHz": {"r²SCAN": [-85, -85, -110], "LAK": [-83, -83, -106], "HSE06": [-87, -88, -113]}}, {"nucleus": "⁶⁹Ga of atom 0", "neighbours": "O at 1.83, 1.83, 1.86 and 1.87 Å; nearest metal Zn at 3.12 Å", "from_the_defect_Å": 4.72, "in_the_perfect_film": "O at 1.84, 1.85, 1.85 and 1.87 Å; nearest metal Ga at 3.14 Å", "moved_from_there_Å": 0.09, "spin_in_s,_p_and_d": {"r²SCAN": "0.007 0.006 0.001", "LAK": "0.007 0.006 0.001", "HSE06": "0.007 0.007 0.001"}, "isotropic_coupling_MHz": {"r²SCAN": 144, "LAK": 128, "HSE06": 129}, "principal_values_MHz": {"r²SCAN": [140, 140, 154], "LAK": [123, 123, 137], "HSE06": [124, 124, 139]}}, {"nucleus": "⁶⁹Ga of atom 18", "neighbours": "O at 1.82, 1.83, 1.88 and 1.88 Å; nearest metal Ga at 3.01 Å", "from_the_defect_Å": 4.22, "in_the_perfect_film": "O at 1.81, 1.84, 1.85 and 1.89 Å; nearest metal Ga at 3.01 Å", "moved_from_there_Å": 0.03, "spin_in_s,_p_and_d": {"r²SCAN": "0.005 0.005 0.002", "LAK": "0.004 0.005 0.002", "HSE06": "0.005 0.005 0.002"}, "isotropic_coupling_MHz": {"r²SCAN": 94, "LAK": 83, "HSE06": 88}, "principal_values_MHz": {"r²SCAN": [89, 89, 102], "LAK": [79, 79, 92], "HSE06": [83, 84, 96]}}], "ESR_pattern's_standard_deviation_mT": {"whole": {"r²SCAN": 39.2, "LAK": 38.4, "HSE06": 40.4}, "without_the_nucleus_that_adds_most": {"r²SCAN": 7.3, "LAK": 6.5, "HSE06": 6.6}}, "run_times": ["r²SCAN single point with spin, and hyperfine couplings, in VASP (161 atoms): 1,238 s on 16 vCPUs (Intel Xeon).", "LAK single point with spin, and hyperfine couplings, in VASP (161 atoms): 1,868 s on 16 vCPUs (AMD EPYC).", "HSE06 single point with spin, and hyperfine couplings, in VASP (161 atoms): 3,226 s on 32 vCPUs (Intel Xeon)."]}